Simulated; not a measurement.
{"formula": "Be3Mn4Si3O12Te", "space_group": "P-43n", "property": "Bader charges", "method": {"name": "r²SCAN+U (U = 1.7 eV on Mn), with Bader's analysis of the density", "program": "our DFT code", "known_error": "In our tests on over 100 crystals, our DFT code's and VASP's mean charges of an element differed by 0.01 e in the median, and by about 0.3 e at most, in perchlorates, where our DFT code's match a calculation with all the electrons."}, "notes": ["A Bader charge is not an oxidation state: in a salt it's usually smaller, and in an alloy it also counts how the atoms share the space.", "Our own script averages the atoms' charges, and gives any maximum of the density on a bond between two like atoms of a non-metal or metalloid to those atoms.", "The values leave out spin–orbit coupling.", "The remaining notes are on the crystal's structure and ground state.", "In our tests on oxides, the gap in r²SCAN with a U missed measured ones by 0.5 eV on average, and was about as often too wide as too narrow.", "With spin–orbit coupling a gap in r²SCAN+U is usually too narrow, so it needn't be nearer the real one than the gap without.", "r²SCAN+U can choose the wrong magnetic order, or give one to a crystal that really has none."], "caution": "The crystal's structure or ground state is in some doubt; see the notes after the results.", "values": {"mean_charges_e": {"Be": 1.77, "Mn": 1.43, "Si": 3.32, "O": -1.66, "Te": -1.08}, "mean_basin_volumes_Å3": {"Be": 1.4, "Mn": 12.9, "Si": 2.8, "O": 15.7, "Te": 47.5}}, "structure": {"cell": {"a": 8.435}, "sites": [["Be", "6c", 0.25, 0.5, 0], ["Mn", "8e", 0.188, 0.188, 0.188], ["Si", "6d", 0.25, 0, 0.5], ["O", "24i", 0.0737, 0.356, 0.6443], ["Te", "2a", 0, 0, 0]], "relaxed_in": "r²SCAN+U (U = 1.7 eV on Mn)", "starting_structure": "a calculated one from the Materials Project"}, "ground_state": {"method": "r²SCAN+U", "program": "our DFT code", "energy_above_hull_meV_per_atom": 0, "magnetic_order": "antiferromagnetic"}, "notes_on_the_results": {"notes": ["The remaining notes are on the crystal's structure and ground state.", "The ground state's band edges weren't searched for again with spin–orbit coupling, so its gap with that may be too wide."]}, "run_times": {"this_property": ["Our DFT code, r²SCAN+U single point with Bader charges (46 atoms, 5×5×5 k-mesh, spin-polarised): 3.0 min on 16 vCPUs (AMD EPYC)."]}}